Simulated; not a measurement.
{"formula": "Ba2Ca(VO)2(PO4)4", "space_group": "Pc", "property": "band gap", "method": {"name": "HSE06, without phonons or spin–orbit coupling, but for the values that name the coupling", "program": "dft", "known_error": "In our tests on 25 oxides of early transition metals to which it gave 2 to 4 eV, HSE06 missed the measured gap, mostly an edge of absorption, by 0.4 eV on average, and was usually too wide."}, "notes": ["Coordinates of k are in the reciprocal axes of the conventional cell."], "values": {"band_gap_eV": 3.29, "gap_type": "indirect", "valence_top_at": "zone-boundary point k = (0.5, 0.5, 0)", "conduction_bottom_at": "zone-boundary point k = (0.5, 0, 0)", "least_direct_gap_eV": 3.32, "least_direct_gap_at": "zone-boundary point k = (0.5, 0.5, 0)", "band_gap_with_spin_orbit_eV": 3.29}, "structure": {"cell": {"a": 7.269, "b": 7.04, "c": 14.426, "beta": 103.04}, "sites": [["Ba", "2a", 0, 0.0145, 0], ["Ba", "2a", 0.2445, 0.4687, 0.1469], ["Ca", "2a", 0.4561, 0.2752, 0.922], ["V", "2a", 0.4679, 0.2271, 0.4059], ["V", "2a", 0.7904, 0.2692, 0.7437], ["P", "2a", 0.0886, 0.4711, 0.3793], ["P", "2a", 0.1794, 0.0453, 0.769], ["P", "2a", 0.4982, 0.0338, 0.5797], ["P", "2a", 0.7574, 0.467, 0.5759], ["O", "2a", 0.1507, 0.3624, 0.947], ["O", "2a", 0.1622, 0.0976, 0.191], ["O", "2a", 0.2811, 0.0347, 0.3707], ["O", "2a", 0.2874, 0.2262, 0.761], ["O", "2a", 0.2844, 0.4061, 0.3544], ["O", "2a", 0.347, 0.1863, 0.5537], ["O", "2a", 0.4243, 0.1675, 0.0728], ["O", "2a", 0.575, 0.2139, 0.3234], ["O", "2a", 0.5998, 0.4296, 0.4833], ["O", "2a", 0.6065, 0.0472, 0.4931], ["O", "2a", 0.6425, 0.074, 0.6725], ["O", "2a", 0.6496, 0.4535, 0.6602], ["O", "2a", 0.6969, 0.275, 0.8345], ["O", "2a", 0.8383, 0.3411, 0.0647], ["O", "2a", 0.9012, 0.3062, 0.6026], ["O", "2a", 0.9756, 0.4618, 0.7799], ["O", "2a", 0.9784, 0.0934, 0.7861], ["O", "2a", 0.9935, 0.3122, 0.417]], "relaxed_in": "r²SCAN", "starting_structure": "a calculated one from the Materials Project"}, "ground_state": {"method": "r²SCAN", "program": "dft", "energy_above_hull_meV_per_atom": 16, "band_gap_eV": 2.02, "magnetic_order": "none"}, "notes_on_the_results": {"notes": ["Spin–orbit coupling doesn't change the gap in r²SCAN on this structure, and so is taken not to change HSE06's."]}, "run_times": {"this_property": ["HSE06 single point with band energies (54 atoms, 18 k-points, bands at 6 k-points): 68 s on 32 vCPUs (AMD EPYC).", "r²SCAN+SOC single point with band energies (54 atoms, 18 k-points, with a search for the band edges over many further k-points): 6.8 min on 16 vCPUs (AMD EPYC).", "Together these used 2.4 vCPU-hours.", "Of these, the runs added for a study of the band edges with spin–orbit coupling (methods run: r²SCAN+SOC) used 1.8 vCPU-hours.", "A calculation may also rest on runs that weren't added for it."]}}